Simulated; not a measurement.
{"material": "amorphous Ge₂₈Sb₉Te₆₃", "nominal_atomic_percent": {"Ge": 28.0, "Sb": 9.0, "Te": 63.0}, "how_its_cells_were_made": "A learned potential (a NEP) cooled 6 melts of about 100 atoms (starting temperature 1200 K) at 0.7 to 2.1 K/ps, under 0.3 GPa, and another, PET-MAD, annealed them. VASP, in r²SCAN+rVV10 without spin, then relaxed each glass's atoms and volume at 0 K. The melts were cooled under a load, which was chosen to bring six trial glasses near their measured densities. So fast a quench leaves more disorder than a real glass has, and the composition may really crystallise or unmix.", "cell": "Number 4 of 6. One cell's values scatter about the glass's.", "atoms_in_the_cell": {"Ge": 28, "Sb": 10, "Te": 64}, "structure": {"method": "A learned potential's quench, last relaxed in r²SCAN+rVV10 by our DFT code.", "cubic_cell_side_angstrom": 15.019, "positions_angstrom": {"Ge": [[5.83, 5.68, 0.66], [11.94, 11.37, 12.23], [6.93, 6.81, 6.47], [1.98, 4.19, 0.29], [8.32, 10.93, 12.33], [5.14, 9.44, 14.96], [6.42, 13.33, 5.77], [7.4, 10.13, 8.1], [6.61, 1.67, 7.31], [9.02, 4.53, 1.66], [10.15, 0.7, 6.52], [13.19, 13.27, 5.87], [13.83, 2.52, 13.94], [0.2, 10.91, 4.49], [3.85, 8.34, 7.55], [4.12, 0.81, 14.55], [7.43, 13.58, 9.4], [0.56, 7.84, 6.67], [10.67, 1.06, 14.56], [1.56, 7.99, 0.56], [5.08, 1.03, 3.59], [12.96, 9.82, 4.86], [12.77, 8.92, 14.12], [0.77, 3.77, 8.94], [11.24, 7.72, 10.48], [12.51, 5.71, 7.89], [9.14, 7.65, 14.74], [12.35, 1.59, 3.24]], "Sb": [[9.08, 0.26, 10.82], [13.73, 1.96, 6.95], [5.11, 12.82, 1.96], [4.19, 2.91, 9.99], [2.33, 1.84, 5.97], [5.69, 9.58, 4.33], [12.13, 12.59, 1.9], [0.27, 13.78, 13.04], [14.71, 10.05, 8.19], [12.85, 5.48, 0.97]], "Te": [[4.98, 10.83, 6.89], [2.81, 10.26, 0.92], [14.28, 10.22, 12.41], [0.67, 1.45, 12.37], [13.97, 8.16, 1.4], [1.86, 8.93, 4.53], [11.02, 14.25, 3.96], [13.73, 7.48, 9.65], [13.05, 0.39, 0.41], [6.77, 8.15, 1.54], [8.87, 2.14, 8.61], [10.66, 6.33, 2.6], [2.55, 5.23, 10.18], [1.72, 7.55, 13.05], [2.26, 14.48, 0.63], [7.41, 12.11, 3.49], [4.84, 3.58, 7.28], [11.37, 2.67, 12.65], [14.56, 13.0, 10.36], [8.21, 8.85, 5.39], [2.85, 6.13, 1.85], [4.13, 3.37, 14.04], [4.94, 7.88, 12.85], [7.76, 8.27, 12.37], [14.95, 12.16, 2.19], [9.77, 2.03, 1.86], [14.91, 0.57, 4.68], [11.51, 6.87, 13.09], [5.26, 14.77, 8.44], [12.21, 13.89, 11.8], [6.61, 4.13, 10.92], [8.75, 12.7, 7.33], [3.73, 14.0, 4.44], [2.63, 12.3, 9.82], [0.86, 12.34, 6.61], [7.45, 0.92, 4.91], [0.16, 5.06, 13.61], [2.95, 12.7, 12.61], [6.77, 4.39, 2.93], [12.24, 14.73, 8.0], [2.42, 9.56, 9.79], [6.32, 11.66, 14.41], [11.12, 10.22, 3.06], [3.8, 3.24, 3.6], [4.92, 14.86, 12.26], [4.7, 6.85, 5.13], [1.04, 4.39, 6.36], [8.26, 5.08, 14.24], [6.13, 7.51, 8.89], [11.42, 2.99, 5.57], [1.43, 1.23, 8.79], [0.71, 2.4, 1.73], [6.23, 0.38, 1.22], [12.07, 10.82, 7.05], [14.37, 4.43, 3.1], [9.9, 6.2, 8.66], [10.81, 10.64, 14.51], [13.28, 3.66, 9.7], [7.28, 1.85, 12.42], [13.25, 7.3, 5.33], [9.1, 14.14, 13.88], [6.35, 11.42, 10.48], [10.45, 10.31, 10.35], [8.64, 4.9, 6.22]]}}, "density": {"method": "The volume that VASP's r²SCAN+rVV10 gave after the learned potential's quench.", "known_error": "It was about 4% under the measured density in 32 chalcogenide glasses and films.", "g_per_cm3": 5.6}, "thermal_conductivity": {"method": "Calculated by the harmonic theory of Allen and Feldman, in r²SCAN+rVV10 without spin, by our plane-wave PAW DFT code. That relaxed the cell's atoms again at its volume, to 0.003 eV/Å, and found its force constants by perturbation theory, at 300 eV and Γ. They were interpolated to 4×4×4 wavevectors. The long-ranged forces of the Born charges are left out in this cell, where the filled and empty levels at that k-point, which may be a defect's, lie within 0.5 eV, and the levels there are smeared by 0.05 eV. A mode's diffusivity sums its couplings to the others by the heat flux, and we gave that sum's delta function a Gaussian's standard deviation of 0.28 meV, which is four spacings of the lower half of the modes. The modes have Bose–Einstein statistics, and the structure is frozen at every temperature. Anharmonicity, the long free paths of sound waves, any electrons' heat and a film's interfaces are left out.", "known_error": "It usually reads low, and it failed its check on changes. For about 35 chalcogenide glasses and films at room temperature, it gave a median of about 0.75 of the measured value, and 0.6 to 1.15 for eight in ten. Most bulk selenides read about 0.7, as did Ge₂Sb₂Te₅, the best-measured film, while one laboratory's films and two Te-rich glasses mostly read high. It followed the changes among bulk Ge–Ga–Se glasses, but among like tellurides it did worse than assuming none. Other temperatures are unchecked, and many such glasses soften or crystallise below 600 K.", "at_300_k_w_per_m_k": 0.139, "along_x_y_and_z_at_300_k_w_per_m_k": [0.14, 0.138, 0.14], "by_temperature_w_per_m_k": {"100 K": 0.131, "150 K": 0.136, "200 K": 0.138, "250 K": 0.139, "300 K": 0.139, "400 K": 0.14, "500 K": 0.14, "600 K": 0.14}}, "notes_on_the_results": {"remarks": ["2 of the 6 melts showed Bragg peaks at first, and ended amorphous only when cooled again, faster."]}, "run_times": ["r²SCAN+rVV10 relaxation, perturbation theory and Allen–Feldman sums in our DFT code (102 atoms): 3,289 s on 16 vCPUs (AMD EPYC)."]}